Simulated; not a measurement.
{"formula": "CsHf2Br9", "space_group": "P2/c", "property": "band gap under pressure", "method": {"name": "r²SCAN+rVV10, from cells of slightly less and more volume with the shape and atoms relaxed, at 0 K", "program": "dft", "known_error": "In our tests of r²SCAN on nine mostly stiff crystals without moments, the gap's dE/d ln V was on average 1.0 eV from the measured one and its dE/dP 7 meV per GPa, though a soft crystal's error per GPa can be many times that."}, "notes": ["The slopes leave out spin–orbit coupling, which can change them.", "The remaining notes are on the crystal's structure and ground state.", "The gap of a halide in r²SCAN+rVV10 is typically 25 to 35% too narrow, by our tests."], "caution": "Some of these results are doubtful; see the notes after them.", "values": {"gap_slope_with_pressure_meV_per_GPa": -73.2, "gap_slope_with_log_volume_eV": 0.97, "least_direct_gap_slope_with_log_volume_eV": 0.98, "hydrostatic_bulk_modulus_GPa": 13.2}, "structure": {"cell": {"a": 9.946, "b": 6.662, "c": 12.976, "beta": 112.69}, "sites": [["Cs", "2e", 0, 0.0915, 0.25], ["Hf", "4g", 0.3244, 0.2477, 0.6314], ["Br", "2f", 0.5, 0.4505, 0.25], ["Br", "4g", 0.1058, 0.4015, 0.6535], ["Br", "4g", 0.2039, 0.0823, 0.0536], ["Br", "4g", 0.2961, 0.4075, 0.4506], ["Br", "4g", 0.4112, 0.0909, 0.8439]], "relaxed_in": "r²SCAN+rVV10", "starting_structure": "a calculated one from the Materials Project"}, "ground_state": {"method": "r²SCAN+rVV10", "program": "dft", "energy_above_hull_meV_per_atom": 0, "band_gap_eV": 3.38, "band_gap_with_spin_orbit_eV": 3.32, "magnetic_order": "none"}, "notes_on_the_results": {"notes": ["With 2% less and more volume (steps of 0.02 in ln V), and the shape and atoms relaxed, the pressure changes by +0.29 and −0.24 GPa, which is a bulk modulus of 13.2 GPa. Each 1% of volume changes a by 0.33%, b by 0.40% and c by 0.31%, and the angles too.", "The r²SCAN+rVV10 gap changes by −20 meV when squeezed and by +18 meV when stretched, so dE/d ln V is 0.97 eV and dE/dP is −73.2 meV per GPa.", "The least direct gap changes by −21 meV when squeezed and by +19 meV when stretched, so its dE/d ln V is 0.98 eV and its dE/dP is −74.1 meV per GPa.", "A slope of under 1 eV in the volume is within the method's error, so even its sign is unsure."]}, "run_times": {"this_property": ["r²SCAN+rVV10 relaxation in a fixed cell, 7 runs (24 atoms, 50 k-points): from 17 s (1 step) to 47 s (5 steps) on 16 vCPUs (AMD EPYC), summing to 3.9 min.", "r²SCAN+rVV10 single point with band energies, 3 runs (24 atoms, 12 k-points, bands at 38 k-points): 15 to 17 s each on 16 vCPUs (AMD EPYC), summing to 48 s.", "Together these used 74 vCPU-minutes."]}}